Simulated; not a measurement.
{"title": "H* → H(g), at a surface C atom on H-covered diamond(111)", "sort": "desorption of a radical", "process": "epitaxy on diamond from the vapour, or its doping, pretreatment or contamination", "equation": "H* → H(g)", "surface": "H-covered diamond(111): unreconstructed. Each dangling bond bears H. The site is two neighbouring top atoms (C and C), which each bear H. The step takes place at the first of those two atoms. In the equation, * marks a group on the surface.", "series": [{"series": "desorption of a radical, as the face changes (reaction: H* → H(g); crystal: diamond; cover of the other sites: H; other atom's group: H; at a surface C atom)", "what_changes": "the face", "here": "(111)"}, {"series": "desorption of a radical, as the reaction changes (crystal: diamond; face: (111); cover of the other sites: H; other atom's group: H; at a surface C atom)", "what_changes": "the reaction", "here": "H* → H(g)"}], "method": {"slab": "The slab has 6 atomic layers, and was built at the bulk's r²SCAN+rVV10 lattice constants. Its lowest two layers are held, as is the underside's ending of H. The top's reconstruction and cover were chosen, and weren't tested against others. For this record DFT relaxed all but the 48 held atoms of the slab's 128 (C₉₆H₃₂), in a periodic cell of 10.06 by 10.06 Å at 120° (0.88 nm²) that is 20 Å high.", "dft": "Plane-wave PAW DFT in our DFT code, with a cutoff of 510 eV (around which the plane waves fade out), a 2×2 mesh of k-points shifted from Γ by 0.5 and 0.5 of a step, Gaussian smearing of 0.02 eV and a dipole correction. Each gas is one molecule in a box, at the same cutoff. Structures were converged on r²SCAN+rVV10's own forces, to 0.03 eV/Å unless a doubt says otherwise, by our optimiser, in which a learned potential only chooses the next point. Each energy is then a single point with a search for lower electronic states, magnetic ones included. The values in HSE06-D3(BJ), rev-vdW-DF2, RPBE and ωB97M-V are such single points on r²SCAN+rVV10's structures, and not those methods' own minima or saddles. RPBE has no dispersion term, so can put a state that dispersion binds, as it does a large adsorbed molecule, far too high.", "search": "Where a state's sites or forms were searched, that was done with the potential PET-MAD (PET-MAD-S 1.6, learned from r²SCAN without spin), with D3(BJ) added. DFT relaxed the lowest few, and its lowest is given, passing over any that were seen to have split or swapped atoms. A lower form may exist."}, "known_errors": ["Too few measurements were found to check this sort of step. Against the measured barrier to methyl's desorption from GaAs(001), whose face and coverage needn't be ours, r²SCAN+rVV10 was 0.37 eV too low (19% of its size). On the same structures the error was 0.26 eV (13%) in HSE06-D3(BJ), 0.36 eV (18%) in rev-vdW-DF2, 0.74 eV (38%) in RPBE.", "On our structures, mostly of non-metals, VASP's single points repeated 133 of r²SCAN+rVV10's barriers to 0.008 eV on average (1% of their mean size), and 159 reaction energies to 0.012 eV (1%). A finer k-mesh moved such values by under 0.01 eV on average (under 1%), and by 0.17 eV at most.", "Energies are electronic ones, extrapolated to no smearing, with no zero-point, thermal or entropy terms and no spin–orbit coupling. They hold for this slab and coverage, and the slab's size wasn't varied for this case."], "values": [{"quantity": "desorption energy", "definition": "The energy that it takes to break the C–H bond and carry the radical to the gas, with the surface relaxed before and after. No path between the two was calculated.", "eV": {"r²SCAN+rVV10": 4.4, "HSE06-D3(BJ)": 4.46, "rev-vdW-DF2": 4.55, "RPBE": 4.22, "ωB97M-V": 4.68}, "agreement": "The slab's 4 methods with dispersion agree on the sign, and span 0.28 eV, or 6% of r²SCAN+rVV10's value. RPBE, without dispersion, has the same sign as r²SCAN+rVV10."}], "states": {"about": "All of these are r²SCAN+rVV10's, unless a key names another method. An atom's number is its place in the cell, and a bonded neighbour is any atom within about 1.3 times the sum of the covalent radii, which at a saddle can be a mere contact. Atoms' moments are Hirshfeld's. A slab's gap and edges are those of the whole thin slab at its k-points, surface states and underside included, so they aren't the material's own. Those points omit Γ, so they can overstate even the slab's gap, and serve only to compare states. The dipole is the whole cell's, and is positive where its positive end is on top.", "each": [{"state": "the surface before", "formula": "C₉₆H₃₂", "forms_relaxed_by_dft": 2, "bonded_neighbours_Å": {"C6": "H127 1.10, C18 1.53, C23 1.53, C22 1.53", "H127": "C6 1.10"}, "bader_charges_e": {"C6": 0.02, "H127": -0.04}, "gap_eV": {"r²SCAN+rVV10": 3.37, "HSE06-D3(BJ)": 3.77}, "band_edges_from_the_vacuum_eV": {"r²SCAN+rVV10": {"highest_filled": -3.98, "lowest_empty": -0.61}, "HSE06-D3(BJ)": {"highest_filled": -4.41, "lowest_empty": -0.63}}, "dipole_e_Å": -0.06, "positions_Å": "C6 2.52 2.90 11.68; C18 2.52 1.45 11.19; C22 1.26 3.63 11.19; C23 3.77 3.63 11.19; H127 2.52 2.90 12.79"}, {"state": "the surface after", "formula": "C₉₆H₃₁", "forms_relaxed_by_dft": 2, "bonded_neighbours_Å": {"C6": "C18 1.50, C22 1.50, C23 1.50"}, "bader_charges_e": {"C6": -0.09}, "moments_muB": {"cell": 1.0, "C6": 0.59}, "gap_eV": {"r²SCAN+rVV10": 2.29, "HSE06-D3(BJ)": 3.02}, "band_edges_from_the_vacuum_eV": {"r²SCAN+rVV10": {"highest_filled": -4.1, "lowest_empty": -1.81}, "HSE06-D3(BJ)": {"highest_filled": -4.5, "lowest_empty": -1.48}}, "dipole_e_Å": -0.12, "positions_Å": "C6 2.52 2.90 11.58; C18 2.52 1.46 11.21; C22 1.26 3.63 11.21; C23 3.77 3.63 11.21"}, {"state": "H in the gas", "formula": "H", "bonded_neighbours_Å": {"H1": "none"}, "bader_charges_e": {"H1": 0.0}, "moments_muB": {"molecule": 1.0, "H1": 1.0}}]}, "run_times": ["relaxations with the learned potential PET-MAD and D3(BJ), 2 runs (127 to 128 atoms): 24 to 31 s each on 8 vCPUs (AMD EPYC, Intel Xeon).", "r²SCAN+rVV10 relaxation in our DFT code, with the learned potential PET-MAD choosing the steps, 4 runs (127 to 128 atoms): 24 to 81 s each on 16 vCPUs (AMD EPYC).", "r²SCAN+rVV10 single point in our DFT code, with a search for lower electronic states, 4 runs (127 to 128 atoms): 47 to 58 s each on 16 vCPUs (AMD EPYC).", "rev-vdW-DF2 single point in our DFT code, with a search for lower electronic states, 2 runs (127 to 128 atoms): 38 to 51 s each on 16 vCPUs (AMD EPYC).", "RPBE single point in our DFT code, with a search for lower electronic states, 2 runs (127 to 128 atoms): 24 to 32 s each on 16 vCPUs (AMD EPYC).", "HSE06-D3(BJ) single point in our DFT code, with a search for lower electronic states, 2 runs (127 to 128 atoms): 15 to 18 s each on one H200.", "ωB97M-V single point in our DFT code, with a search for lower electronic states, 2 runs (127 to 128 atoms): 26 to 31 s each on one H200.", "r²SCAN+rVV10 relaxation of a molecule in our DFT code, with the learned potential PET-MAD choosing the steps (1 atoms): 35 s on 8 vCPUs (AMD EPYC).", "r²SCAN+rVV10 single point of a molecule in our DFT code, with a search for lower electronic states (1 atoms): 34 s on 8 vCPUs (AMD EPYC).", "rev-vdW-DF2 single point of a molecule in our DFT code, with a search for lower electronic states (1 atoms): 10 s on 8 vCPUs (AMD EPYC).", "RPBE single point of a molecule in our DFT code, with a search for lower electronic states (1 atoms): 7 s on 8 vCPUs (AMD EPYC).", "HSE06-D3(BJ) single point of a molecule in our DFT code, with a search for lower electronic states (1 atoms): 8 s on 8 vCPUs (AMD EPYC).", "ωB97M-V single point of a molecule in our DFT code, with a search for lower electronic states (1 atoms): 18 s on 8 vCPUs (AMD EPYC)."]}